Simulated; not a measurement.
{"formula": "Sc4Mg3Ru", "space_group": "P4/mmm", "property": "orbital make-up of the electronic states", "method": {"name": "r²SCAN, with Löwdin's projections of the states", "program": "our DFT code", "known_error": "In our tests on 61 crystals, our DFT code and VASP agreed within 0.05 eV on a centre and 1 point on a share nine times in ten, but another choice of orbitals often changes a share by 10 to 60% of itself, and typically moves a centre by 0.1 eV, or by 0.3 for an early metal's d and 0.7 for a metal's p."}, "notes": ["Our DFT code projects the states on free atoms' orbitals, made orthogonal by Löwdin's method, and our own script averages over energy, so counts and shares are approximate.", "A shell's centre is the mean energy of the middle 80% of its filled states, over all its element's atoms, and its marks are the means around their 10% and 90% points. Its count includes its share of the bonds, so a formally empty shell has one too.", "Energies are from the Fermi level, and states are counted down to −12 eV, or −17 for Sc 3d. A shell may have gaps between its marks, so its centre is a mean and needn't be a level. Weight in a distant band can pull a mark far out, and the centre too.", "Densities of states are of both spins, and are converged to about 5%, except beside narrow peaks and in dips. Those at the Fermi level are averaged over about 0.1 eV, so beside a steep edge they take in its tail.", "The rest of the states lies in shells that aren't named, such as most elements' outer s, or in no orbital, as between the atoms. Most metals' empty p shells aren't projected on, so their neighbours' counts and shares take in part of that weight.", "The d shell of Sc is wide enough to take in part of the neighbours' states, so its weight in the filled states and at the Fermi level can be too high."], "values": {"filled_shells": {"Sc 3d": {"electrons_per_atom": 2.0, "centre_eV": -1.3, "lower_mark_eV": -3.0, "upper_mark_eV": -0.2}, "Ru 4d": {"electrons_per_atom": 7.5, "centre_eV": -2.2, "lower_mark_eV": -3.3, "upper_mark_eV": -1.2}}, "states_at_the_fermi_level_per_eV_per_atom": 0.54, "mean_states_per_eV_per_atom_in_ranges_from_the_fermi_level": {"−1.5 to 0 eV": 0.75, "−0.3 to 0 eV": 0.79, "0 to 0.3 eV": 0.64, "0 to 1.5 eV": 0.91}, "shares_at_the_fermi_level_percent": {"Sc 3d": 71, "Ru 4d": 3, "the rest": 27}, "states_at_the_fermi_level_per_eV_per_atom_of_its_element": {"Sc 3d": 0.77, "Ru 4d": 0.11}}, "structure": {"cell": {"a": 3.257, "c": 16.423}, "sites": [["Sc", "2g", 0, 0, 0.1354], ["Sc", "2g", 0, 0, 0.4081], ["Mg", "1c", 0.5, 0.5, 0], ["Mg", "2h", 0.5, 0.5, 0.2679], ["Ru", "1d", 0.5, 0.5, 0.5]], "relaxed_in": "r²SCAN", "starting_structure": "a calculated one from the Alexandria database"}, "ground_state": {"method": "r²SCAN", "program": "our DFT code", "energy_above_hull_meV_per_atom": 8, "magnetic_order": "none"}, "notes_on_the_results": {"notes": ["Within 1.5 eV of the Fermi level the density of states, per eV and atom and averaged over about 0.1 eV, is highest (1.37) at +1.40 eV. Within 1.5 eV of the Fermi level it is lowest (0.52) at +0.05 eV."]}, "run_times": {"this_property": ["Our DFT code, r²SCAN single point with density of states (8 atoms, 363 k-points, 1,600-point k-mesh for the density of states): 10 s on 16 vCPUs (AMD EPYC)."]}}